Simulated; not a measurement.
{"formula": "Sr2CoO4", "space_group": "Cmce", "property": "magnetic ground state among collinear orders", "method": {"name": "r²SCAN+U (U = 2.3 eV on Co)", "program": "dft", "known_error": "On oxides and halides with a U in our tests, it told rightly whether a magnet has a net moment or is an antiferromagnet in 158 of 184, missed measured ordered moments by 0.3 μB on average, and gave an order to 10 of 11 that really have none. Its competing phases and elements may have used any of our builds. Put on one zero, their energies agreed within 0.13 meV per atom in nine of ten, but about one magnetic run in fifty ended in another state."}, "notes": ["The moments are spins alone, and a site's is that within a sphere whose radius is about 0.4 of its atom's shortest bond.", "A label such as O1 counts that element's sites, in the structure's order.", "In our tests on oxides, the gap in r²SCAN with a U missed measured ones by 0.5 eV on average, and was about as often too wide as too narrow."], "caution": "Some of these results are doubtful; see the notes after them.", "values": {"magnetic_order": "ferromagnetic", "kind_of_order_is_decided_in_this_method": false, "net_moment_μB_per_formula_unit": 3.0, "magnetisation_T": 0.38, "site_moments_μB": {"Co": 2.34, "O1": -0.04, "O2": 0.22}, "list_of_orders": [{"order": "parallel spins", "energy_meV_per_magnetic_atom": 0}, {"order": "spins opposed in none of the Co–Co pairs at 3.83 Å and all at 6.83 Å", "energy_meV_per_magnetic_atom": 0.4}, {"order": "spins opposed in 1/4 of the Co–Co pairs at 3.83 Å and 1/4 at 6.83 Å", "energy_meV_per_magnetic_atom": 8.7}, {"order": "spins opposed in half of the Co–Co pairs at 3.83 Å and 1/4 at 6.83 Å", "energy_meV_per_magnetic_atom": 15.6}, {"order": "spins opposed in all of the Co–Co pairs at 3.83 Å and half at 6.83 Å", "energy_meV_per_magnetic_atom": 113}]}, "structure": {"cell": {"a": 12.538, "b": 5.415, "c": 5.415}, "sites": [["Sr", "8d", 0.3552, 0, 0], ["Co", "4a", 0, 0, 0], ["O", "8d", 0.1585, 0, 0], ["O", "8f", 0, 0.2301, 0.2301]], "relaxed_in": "r²SCAN+U (U = 2.3 eV on Co)", "starting_structure": "a calculated one from the Materials Project"}, "ground_state": {"method": "r²SCAN+U", "program": "dft", "energy_above_hull_meV_per_atom": 0}, "notes_on_the_results": {"notes": ["By their coarse meshes of k-points, the list's energies can be several meV off.", "The crystal's relaxation began in space group C2/m with 28 atoms in the primitive cell, and ended within 0.03 Å of the higher symmetry of space group Cmce.", "The magnetic order is undecided, since the lowest states are too close to rank with confidence. One of them has opposed spins and no net moment, and the values are for another. The pairs that O bridges at over 140° are Co–O–Co at 3.83 Å (180°).", "This is the lowest state found from 12 collinear starts. The list's distances and energies, per Co, are from rougher runs with fewer k-points, on the structure relaxed from parallel spins. With the two compared states relaxed and with the full k-points, the best other state lies 0.4 meV per Co higher. In the rougher runs, an opposed order at +0.4 meV per Co has a gap in r²SCAN+U that is 0.10 eV wider than parallel spins'. The list leaves out further states, from +16.0 up.", "The electrons with a U may settle in several states, and this is the lowest that a search found in this cell. A run that starts from free atoms' orbitals, with high parallel spins, ends instead in another insulating state. That lies 2 meV per atom above the lowest state that a search of the orbitals finds, with both on a starting guess that a learned potential had relaxed and DFT hadn't."]}}